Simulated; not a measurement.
{"formula": "ScCo6Si6", "space_group": "P6/mmm", "property": "orbital make-up of the electronic states", "method": {"name": "r²SCAN, with Löwdin's projections of the states", "program": "our DFT code", "known_error": "In our tests on 61 crystals, our DFT code and VASP agreed within 0.05 eV on a centre and 1 point on a share nine times in ten, but another choice of orbitals often changes a share by 10 to 60% of itself, and typically moves a centre by 0.1 eV, or by 0.3 for an early metal's d and 0.7 for a metal's p."}, "notes": ["Our DFT code projects the states on free atoms' orbitals, made orthogonal by Löwdin's method, and our own script averages over energy, so counts and shares are approximate.", "A shell's centre is the mean energy of the middle 80% of its filled states, over all its element's atoms, and its marks are the means around their 10% and 90% points. Its count includes its share of the bonds, so a formally empty shell has one too.", "Energies are from the Fermi level, and states are counted down to −12 eV, or −17 for Sc 3d and Si 3p. A shell may have gaps between its marks, so its centre is a mean and needn't be a level. Weight in a distant band can pull a mark far out, and the centre too.", "Densities of states are of both spins, and are converged to about 5%, except beside narrow peaks and in dips. Those at the Fermi level are averaged over about 0.1 eV, so beside a steep edge they take in its tail.", "The rest of the states lies in shells that aren't named, such as most elements' outer s, or in no orbital, as between the atoms. Most metals' empty p shells aren't projected on, so their neighbours' counts and shares take in part of that weight.", "The d shell of Sc is wide enough to take in part of the neighbours' states, so its weight in the filled states and at the Fermi level can be too high.", "The remaining notes are on the crystal's structure and ground state.", "r²SCAN puts the magnetic metals Cr, Fe and Co too low in energy beside many of their compounds, so one that has been made can seem unstable, most of all where that element is among its competing phases."], "structure": {"cell": {"a": 4.844, "c": 7.476}, "sites": [["Sc", "1a", 0, 0, 0], ["Co", "6i", 0.5, 0, 0.2503], ["Si", "2c", "1/3", "2/3", 0], ["Si", "2d", "1/3", "2/3", 0.5], ["Si", "2e", 0, 0, 0.3446]], "relaxed_in": "r²SCAN", "starting_structure": "a guess, made by putting other elements into another crystal's structure, and relaxing or resizing it with learned potentials"}, "values": {"filled_shells": {"Sc 3d": {"electrons_per_atom": 2.1, "centre_eV": -3.2, "lower_mark_eV": -7.9, "upper_mark_eV": -0.7}, "Co 3d": {"electrons_per_atom": 8.0, "centre_eV": -2.13, "lower_mark_eV": -4.5, "upper_mark_eV": -0.6}, "Si 3p": {"electrons_per_atom": 2.9, "centre_eV": -4.56, "lower_mark_eV": -8.9, "upper_mark_eV": -1.8}}, "states_at_the_fermi_level_per_eV_per_atom": 0.29, "mean_states_per_eV_per_atom_in_ranges_from_the_fermi_level": {"−1.5 to 0 eV": 1.05, "−0.3 to 0 eV": 0.46, "0 to 0.3 eV": 0.32, "0 to 1.5 eV": 0.51}, "shares_at_the_fermi_level_percent": {"Co 3d": 65, "Si 3p": 19, "Sc 3d": 10, "the rest": 6}, "states_at_the_fermi_level_per_eV_per_atom_of_its_element": {"Sc 3d": 0.36, "Co 3d": 0.4, "Si 3p": 0.12}}, "ground_state": {"method": "r²SCAN", "program": "our DFT code", "energy_above_hull_meV_per_atom": 101, "magnetic_order": "none"}, "notes_on_the_results": {"notes": ["Within 1.5 eV of the Fermi level the density of states, per eV and atom and averaged over about 0.1 eV, is highest (2.08) at −0.85 eV. It stays above half of that from −1.13 to −0.53 eV. Within 1.5 eV of the Fermi level it is lowest (0.21) at the upper end of that range."]}, "run_times": {"this_property": ["Our DFT code, r²SCAN single point with density of states (13 atoms, 405 k-points, 2,304-point k-mesh for the density of states): 35 s on 16 vCPUs (Intel Xeon)."]}}